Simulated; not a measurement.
{"formula": "Cu2SiS3", "space_group": "Cmc2_1", "property": "point defect", "of": {"defect": "Si on Cu's site"}, "method": {"name": "r²SCAN supercell at one k-point, searched from several starting structures in PBEsol, corrected for its size, and set against HSE06's band edges, with the energies of the states that are stable or nearly so from a larger supercell of 144 atoms", "program": "VASP 6.6.1, with our DFT code for the band edges and the permittivity, and pydefect 0.10.1 for the correction", "known_error": "This sort of defect wasn't checked systematically, but donors' levels deeper than 0.1 eV were 0.4 eV from measured ones on average, and anion vacancies' 0.6 eV; formation energies were 0.5 eV off for Schottky and Frenkel pairs, nearly all in halides, and a like calculation of neutral oxygen vacancies was 0.8 eV off; those tests had no larger supercell."}, "notes": ["Charges from +3 to −1 were calculated, in a supercell of 72 atoms whose images lie 10.9 Å apart. There, at one mean-value k-point, away from Γ, VASP relaxed 29 defect structures with PBEsol, and then, with r²SCAN, the best at each charge that the defect held. A relaxation stops, often at its first step in the second functional, once it is predicted to gain under 4 meV more in the first or 8 meV in the second, and that gain is counted. One that runs out of steps may have up to 50 meV left. The size correction (after Kumagai and Oba) uses a static permittivity of 9.0 to 10.6 by axis.", "The remaining notes are on the crystal's structure and ground state.", "r²SCAN puts Cu's and Ag's filled d levels too high, so such a compound's gap is typically 0.6 to 1.1 eV too narrow, and can close."], "caution": "Some of these results are doubtful; see the notes after them.", "values": {"host_band_gap_eV": 2.39, "stable_charges": [3, 1, -1], "further_charges_may_be_stable": true, "transition_levels": [{"charges": "+3/+1", "above_valence_band_eV": 0.29, "below_conduction_band_eV": 2.1}, {"charges": "+1/-1", "above_valence_band_eV": 1.55, "below_conduction_band_eV": 0.84}], "formation_energy_with_fermi_level_at_valence_band_top_eV": {"+3": 1.33, "+2": 1.73, "+1": 1.91, "0": 3.46, "-1": 5.01}, "formation_energy_with_fermi_level_in_mid_gap_eV": 3.1, "growth_for_these_energies": {"favours_the_defect": "most", "chemical_potentials_from_elements_at_0_K_eV": {"Si": -0.28, "Cu": -0.03}, "in_equilibrium_with": ["the phases into which the crystal would decompose, in its place", "solid Cu₄Si from our own calculations", "solid SiS₂ from the Materials Project"]}, "capture_of_a_carrier": {"charge_before": -1, "captures": "hole", "zero_phonon_line_eV": 1.55, "relaxation_energy_eV": 0.68, "mean_phonon_energy_meV": 21, "huang_rhys_factor": null, "classical_barrier_to_nonradiative_capture_eV": 0.28, "emission_peak_if_radiative_eV": 0.87, "emission_width_at_300_K_eV": 0.45}}, "structure": {"cell": {"a": 10.912, "b": 6.351, "c": 6.043}, "sites": [["Cu", "8b", 0.1614, 0.1638, 0], ["Si", "4a", 0, 0.3309, 0.471], ["S", "4a", 0, 0.3448, 0.8429], ["S", "8b", 0.1616, 0.177, 0.375]], "relaxed_in": "r²SCAN", "starting_structure": "a calculated one from the Materials Project"}, "ground_state": {"method": "r²SCAN", "program": "our DFT code", "energy_above_hull_meV_per_atom": 8, "magnetic_order": "none"}, "notes_on_the_results": {"notes": ["Aligned by the mean electrostatic potential, HSE06's valence-band top lies 0.74 eV below r²SCAN's, and its conduction-band bottom 0.09 eV above r²SCAN's, whose gap is 1.55 eV with the supercell's settings. Unless it is said below, a deep level stays put while those edges move, so its depth changes by that edge's shift.", "With r²SCAN, VASP also relaxed the states that are stable or nearly so in a larger supercell, of 144 atoms whose images lie 14.0 Å apart, and corrected them likewise. That changed their energies by −0.14 eV at +3, 0.00 eV at +2, +0.05 eV at +1, +0.01 eV at 0 and +0.08 eV at −1. The results include those changes, while the structures, the relaxation that follows a capture and any other state's energy are the first cell's. Counting from the valence-band top, the first cell alone gave (+3/+1) at 0.20 eV; (+1/−1) at 1.54 eV.", "The level (+3/+1) takes more than one electron at once (negative U), and there the charge +2 lies 0.11 eV higher. The level (+1/−1) takes more than one electron at once, but there the charge 0 lies 0.01 eV higher, so near that a negative U isn't shown.", "At a charge of +3, it has 4 S at 2.17 to 2.24 Å, where Cu had 4 S at 2.27 to 2.31 Å. At a charge of +1, it has 3 S at 2.26 to 2.45 Å and 1 Cu at 2.54 Å, where Cu had 4 S at 2.27 to 2.31 Å (of which 1 S is now 3.81 Å away), and lies 1.5 Å off the site. At a charge of −1, it has 4 S at 2.26 to 2.61 Å, where Cu had 4 S at 2.27 to 2.31 Å, and lies 0.9 Å off the site, and one Si atom has moved 1.0 Å off its site.", "These energies put the crystal 8 meV per atom above its competing phases of other formulas, which is within the functional's error, so it is taken as level with them, which narrows the chemical potentials' range or fixes them.", "At a charge of −1 the defect can capture a hole from the valence-band top, which frees 1.55 eV. The atoms then move, by 12.3 amu^½ Å in mass-weighted distance, and give 0.68 eV to phonons, so the emission peaks at 0.87 eV. Of that relaxation, 0.04 eV is the correction for the cell's size, mostly for the ions' polarisation beyond it. The motion and its forces are only those within the cell. By the forces that set off that motion, the phonons' mean energy is 21 meV, and so the Huang–Rhys factor is 32. That makes the band 0.28 eV wide at half its height in the cold, and 0.45 eV at 300 K. The two states' parabolas cross 0.28 eV up, which is the classical barrier to capture without light. Any error in HSE06's gap passes into these energies. This capture is at the level (0/−1), 1.55 eV above the valence-band top and 0.84 eV below the conduction-band bottom. That isn't among the levels above, since the state at a charge of 0 misses being stable by 0.01 eV where it comes nearest. In that state, with one unpaired electron and 58% of the atoms' spin on three Si and two S, it has 3 S at 2.33 to 2.38 Å, 1 Si at 2.46 Å and 1 Cu at 2.63 Å, where Cu had 4 S at 2.27 to 2.31 Å (of which 1 S is now 3.87 Å away), and lies 1.5 Å off the site. Stiff modes rule the phonons' mean energy, and far softer ones the atoms' motion, so that Huang–Rhys factor can't be trusted. In our tests in GaN, this method's emission peaks were 0.15 to 0.9 eV too low.", "That near the valence-band top, and at so high a charge, (+3/+1) may not lie in the gap at all, given the error of the correction for the cell's size.", "The size correction reaches 1.8 eV in the first supercell, so the energy at a charge of +3 is less sure. The level (+3/+1) lies inside r²SCAN's own valence band, and would leave the gap if it moved with that edge to HSE06's. Only the nearest neighbours are listed, so longer bonds may be left out.", "Another form of this crystal is 2 meV per atom lower, so this one may be unstable to a distortion that this supercell can't hold."]}, "run_times": {"this_property": ["Our DFT code, r²SCAN single point (12 atoms, 48 k-points): 7 s on 4 vCPUs (AMD EPYC).", "Our DFT code, HSE06 single point with band energies (12 atoms, 60 k-points, bands at 7 k-points): 1.8 min on 16 vCPUs (AMD EPYC).", "Our DFT code, r²SCAN single point with band energies (12 atoms, 90 k-points, bands at 4 k-points): 15 s on 4 vCPUs (AMD EPYC).", "Our DFT code, r²SCAN DFPT Γ-point phonons, permittivity and Born charges with their ground state (12 atoms, 72 k-points, further k-points of its own for the field's response): 42 s on 16 vCPUs (AMD EPYC).", "pydefect, finite-size charge corrections, 33 runs: 2 to 3 s each on 4 vCPUs, summing to 78 s.", "Its runs, timed or not, include those on the perfect crystal, and any on an element, but not those behind its hull of competing phases."]}}